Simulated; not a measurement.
{"formula": "CuNiAlF6", "space_group": "P-31c", "property": "magnetic ground state among collinear orders", "method": {"name": "r²SCAN+U (U = 2.4 eV on Ni)", "program": "dft", "known_error": "On oxides and halides with a U in our tests, it told rightly whether a magnet has a net moment or is an antiferromagnet in 158 of 184, missed measured ordered moments by 0.3 μB on average, and gave an order to 10 of 11 that really have none. Its competing phases and elements may have used any of our builds. Put on one zero, their energies agreed within 0.13 meV per atom in nine of ten, but about one magnetic run in fifty ended in another state."}, "notes": ["The moments are spins alone, and a site's is that within a sphere whose radius is about 0.4 of its atom's shortest bond.", "In our tests on five chlorides and bromides, the gap in r²SCAN with a U was up to 1.5 eV too narrow. We have tested no fluoride, whose gap may be several eV too narrow."], "caution": "Some of these results are doubtful; see the notes after them.", "structure": {"cell": {"a": 5.07, "c": 9.211}, "sites": [["Cu", "2b", 0, 0, 0], ["Ni", "2c", "1/3", "2/3", 0.25], ["Al", "2d", "2/3", "1/3", 0.25], ["F", "12i", 0.0292, 0.3767, 0.6402]], "relaxed_in": "r²SCAN+U (U = 2.4 eV on Ni)", "starting_structure": "a calculated one from the Alexandria database"}, "values": {"magnetic_order": "antiferromagnetic", "kind_of_order_is_decided_in_this_method": false, "net_moment_μB_per_formula_unit": 0.0, "site_moments_μB": {"Ni": [1.73, -1.73]}, "list_of_orders": [{"order": "spins opposed in 2/3 of the Ni–Ni pairs at 5.07 Å and 2/3 at 5.46 Å", "energy_meV_per_magnetic_atom": -0.1}, {"order": "the ground state's order (spins opposed in none of the Ni–Ni pairs at 5.07 Å and all at 5.46 Å)", "energy_meV_per_magnetic_atom": -0.1}, {"order": "spins opposed in 2/3 of the Ni–Ni pairs at 5.07 Å and half at 5.46 Å", "energy_meV_per_magnetic_atom": -0.1}, {"order": "spins opposed in none of the Ni–Ni pairs at 5.07 Å and half at 5.46 Å", "energy_meV_per_magnetic_atom": -0.1}, {"order": "parallel spins", "energy_meV_per_magnetic_atom": 0}]}, "ground_state": {"method": "r²SCAN+U", "program": "dft", "energy_above_hull_meV_per_atom": 138}, "notes_on_the_results": {"notes": ["By their coarse meshes of k-points, the list's energies can be several meV off.", "The lowest orders that were compared lie within 1 meV per magnetic atom of each other, so in this method the crystal would order only below about 10 K, if at all, unless other pairs of spins couple more strongly.", "The magnetic order is undecided, since the lowest states are too close to rank with confidence. One of them has a net moment of 2.0 μB per formula unit, and the values are for another. Spins are parallel out to 5.07 Å, and opposed in all of the Ni–Ni pairs at 5.46 Å and in all at 7.45 Å. The spins form alternating (001) layers, 4.6 Å apart.", "This is the lowest state found from seven collinear starts. The list's distances and energies, per Ni, are from rougher runs with fewer k-points, on the structure relaxed from parallel spins. With the full k-points, and relaxed only where that promised a gain, this state lies 0.1 meV per Ni below parallel spins. Relaxing this order promised next to no gain, so its structure is the one to which the parallel start relaxed. The list leaves out further states, from 0.0 up."]}}